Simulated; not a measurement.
{"formula": "BaNdNpO6", "space_group": "P-31c", "property": "relaxed structure and formation energy", "method": {"name": "r²SCAN", "program": "Our DFT code, and our DFT code for spin–orbit coupling", "known_error": "On compounds of Pa to Cm in our tests, with or without rVV10, it missed over 50 measured formation enthalpies by 0.07 to 0.08 eV per atom and 147 volumes by 2.2% on average."}, "notes": ["A learned potential took the relaxation's first steps, and DFT finished it. No distortion of lower symmetry was looked for, except any that an order of spins or orbitals brings, so the crystal may be unstable against one.", "The values with spin–orbit coupling rest on a further run, with no atom moved. All the others leave it out. With Pa to Cm we haven't tested the coupling's effect on the formation energy against measurement, and it can differ much between functionals and between programs.", "The hull is built from a list of measured and predicted phases of these elements, in the same method. Most of those were relaxed by a learned potential and then loosely by DFT, which in a few left the potential's cell as it was.", "The formation energy is relative to bcc Ba, double hcp Nd, α-Np and O₂ molecules.", "Our list of phases has no other structure of this formula, so none was compared.", "Nd is calculated as trivalent, with its 4f electrons held in the core, so their moment and levels are left out. Its PAW file is pslibrary's, regenerated with an added f projector that was set by agreement with VASP.", "Neptunium has no stable isotope, so this crystal is radioactive.", "Where empty 5f levels set the gap, that in r²SCAN can be far narrower than a hybrid functional's, and we haven't tested it against measurement.", "With spin–orbit coupling a gap in r²SCAN is usually too narrow, so it needn't be nearer the real one than the gap without."], "values": {"formation_energy_eV_per_atom": -3.112, "energy_above_hull_meV_per_atom": 105, "band_gap_eV": 1.51, "gap_is_direct": false, "least_direct_gap_eV": 1.53, "density_g_per_cm3": 6.21, "volume_Å3_per_atom": 18.26, "magnetic_order_without_4f_moments": "none", "formation_energy_with_spin_orbit_eV_per_atom": -3.158, "band_gap_with_spin_orbit_eV": 1.19, "least_direct_gap_with_spin_orbit_eV": 1.22, "dimensions_of_bonding": 3, "is_polar": false, "nearest_neighbours_Å": {"Np–O": 2.02, "Nd–O": 2.37, "Ba–O": 2.73}, "neighbours": {"Ba": "6 O at 2.73 Å [BaO₆ octahedron]", "Nd": "6 O at 2.37 Å", "Np": "6 O at 2.02 Å [NpO₆ octahedron, angles 82 to 94°]", "O": "1 Np at 2.02 Å, 1 Nd at 2.37 Å and 1 Ba at 2.73 Å"}, "shortest_distances_of_other_pairs_Å": {"Nd–Np": 3.48}, "lowest_mixture_of_other_formulas": [{"formula": "BaNpO4", "space_group": "Pbcm", "share_of_atoms": 0.444, "formation_energy_eV_per_atom": -3.286, "structure_is_from": "the Materials Project"}, {"formula": "Nd6NpO12", "space_group": "R-3", "share_of_atoms": 0.352, "formation_energy_eV_per_atom": -3.616, "structure_is_from": "Alexandria"}, {"formula": "Ba2NpO5", "space_group": "C2/c", "share_of_atoms": 0.148, "formation_energy_eV_per_atom": -3.254, "structure_is_from": "Alexandria"}, {"formula": "O2", "space_group": "C2/m", "share_of_atoms": 0.056, "formation_energy_eV_per_atom": -0.028, "structure_is_from": "the Materials Project"}], "energy_above_that_mixture_meV_per_atom": 105}, "structure": {"cell": {"a": 6.025, "c": 10.457}, "sites": [["Ba", "2b", 0, 0, 0], ["Nd", "2c", "1/3", "2/3", 0.25], ["Np", "2d", "2/3", "1/3", 0.25], ["O", "12i", 0.0425, 0.3955, 0.6457]], "relaxed_in": "r²SCAN", "before_relaxation": {"source": "a calculated one from the Alexandria database", "space_group": "P-31c", "cell": {"a": 6.045, "c": 10.719}, "sites": [["Ba", "2b", 0, 0, 0], ["Nd", "2c", "1/3", "2/3", 0.25], ["Np", "2d", "2/3", "1/3", 0.25], ["O", "12i", 0.0412, 0.3951, 0.6472]]}}, "notes_on_the_results": {"notes": ["Through its 6 O, Ba shares corners with 6 Nd and 6 Np. Through its 6 O, Nd shares edges with 3 Np, and corners with 6 Ba. Through its 6 O, Np shares edges with 3 Nd, and corners with 6 Ba.", "Formation energies here have false steps from one lanthanide to the next. In our tests against measurement, and relative to La₂O₃, the sesquioxides in plain r²SCAN are bound too weakly by 0.4 eV for each Pr, 0.25 for Nd and 0.1 for Sm, and too strongly for Tb to Tm. The steps are smaller in alloys. The energy above the hull mostly cancels these steps. These calculations overstate the lanthanides' contraction. In our r²SCAN tests against measured cells, insulators' volumes were typically 2% too large with Pr or Nd and 1 to 2% too small with Dy to Tm, against 0.5% too large with Y, La or Lu.", "No moments survive from a start with parallel spins.", "The band gap is indirect, from M to Γ. The least direct gap lies at M.", "The earlier builds can't add it with PAW files that hold 4f electrons in the core. The two runs' gaps are 1.22 eV with the coupling and 1.54 eV without it, and the gap that is given adds that change to the ground state's own."]}, "run_times": {"relaxation_and_ground_state": ["The learned potential PET-OMat, first guess at the structure, which DFT may not use (18 atoms): 13 s on 4 vCPUs (AMD EPYC).", "Our DFT code, r²SCAN single point, 2 runs (18 atoms): 33 s (144 k-points) and 53 s (48 k-points, spin-polarised) on 4 vCPUs (Intel Xeon).", "Our DFT code, r²SCAN single point (18 atoms, 48 k-points, spin-polarised): 53 s on 16 vCPUs (Intel Xeon).", "Our DFT code, r²SCAN relaxation (18 atoms, 48 k-points, 6 steps): 29 s on 16 vCPUs (Intel Xeon).", "Our DFT code, r²SCAN single point with band energies (18 atoms, 48 k-points, bands at 38 k-points): 18 s on 16 vCPUs (Intel Xeon).", "Our DFT code, r²SCAN single point with band energies, 2 runs (18 atoms, 48 k-points): 38 s (bands at 23 k-points) and 39 s (bands at 22 k-points) on 4 vCPUs (Intel Xeon).", "Our DFT code, r²SCAN single point with band energies (18 atoms, 32 k-points, bands at 9 k-points): 24 s on 4 vCPUs (Intel Xeon).", "Our DFT code, r²SCAN+SOC single point with band energies (18 atoms, 32 k-points, bands at 9 k-points, with a search for the band edges over many further k-points): 3.1 min on 4 vCPUs (Intel Xeon).", "Together these used 53 vCPU-minutes."]}}